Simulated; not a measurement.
{"formula": "Si", "space_group": "Fd-3m", "property": "a dopant's or impurity's charge states, levels and formation energy", "of": {"defect": "Y on Si's site"}, "series": ["Guests on Si's site in Si (Fd-3m)", "Y on Si's site in different crystals"], "results": {"r²SCAN": {"method": {"name": "r²SCAN supercell at one k-point, searched from several starting structures in PBEsol, corrected for its size, and set against HSE06's band edges, with the energies of the states that are stable or nearly so from a larger supercell of 128 atoms at four k-points", "program": "VASP 6.6.1 for the supercells and the alignment of the band edges, and our DFT code for the host's permittivities, gap in HSE06 and competing phases, with our own scripts for the search, the relaxations and the size correction", "known_error": "As it's run here, 23 levels of single acceptors were 0.20 eV from measured ones on average, or 48% of their mean depth, and mostly too deep. It gave no value for 1 more, which may be the harder ones. The tests of the method as it's run here weren't blind: the calculation, and our rules for which values count, were refined after results on those cases had been seen, though nothing was fitted to them. With earlier builds and no larger supercell, a blind test missed our pass mark on 15 acceptors, whose depths were 0.20 eV from measured ones on average (75% of the mean depth), and mostly too large. Formation energies were checked only for 8 interstitial 3d metals in Si, and were 0.43 eV (16%) from measured ones on average, and mostly too low.", "formation_energies": "They are VASP's, all lowered by 0.03 eV, which is our DFT code's difference from it on single points at a charge of 0, each with its own elements. That is because VASP's PAW files here are lighter."}, "values": {"host_band_gap_in_HSE06_eV": 1.14, "stable_charges": [1, 0, -1], "transition_levels": [{"charges": "+1/0", "above_valence_band_eV": 0.45, "below_conduction_band_eV": 0.69}, {"charges": "0/-1", "above_valence_band_eV": 0.66, "below_conduction_band_eV": 0.48}], "formation_energy_with_fermi_level_at_valence_band_top_eV": {"+2": 4.2, "+1": 3.9, "0": 4.34, "-1": 5.01}, "formation_energy_with_fermi_level_in_mid_gap_eV": 4.34, "growth_for_these_energies": {"favours_the_defect": "most", "chemical_potentials_from_elements_at_0_K_eV": {"Y": -1.94, "Si": 0.0}, "in_equilibrium_with": ["solid Y₃Si₅ from our own calculations"]}, "unpaired_electrons": {"+1": 0, "0": 1, "-1": 0}, "capture_of_a_carrier": {"check_of_the_relaxation_energy": {"method": "r²SCAN in VASP, on its own structures, corrected for each cell's size", "in_the_first_supercell_at_one_k_point_eV": 0.22, "in_128_atoms_with_four_k_points_eV": 0.13, "note": "If the defect's level is nearly degenerate, those four can hide a real Jahn–Teller distortion, and that cell's value may itself be too low."}, "doubt": "In r²SCAN a larger supercell with four k-points makes the relaxation energy 41% lower. If the defect's level is nearly degenerate, those four can hide a real Jahn–Teller distortion, and that cell's value may itself be too low. Neither cell's value is known to be right. This capture's own is the first cell's, so it and the distance, Huang–Rhys factor, barrier and emission that go with it can't be trusted. The zero-phonon line doesn't depend on it.", "charge_before": -1, "captures": "hole", "zero_phonon_line_eV": 0.66, "relaxation_energy_eV": 0.22, "mean_phonon_energy_meV": 25, "huang_rhys_factor": null, "classical_barrier_to_nonradiative_capture_eV": null, "emission_peak_if_radiative_eV": null, "emission_width_at_300_K_eV": null}}, "bader_charges": {"method": "Bader's partition of r²SCAN's density in our DFT code, on VASP's structures and spins, in units of e. They are usually much smaller than formal charges.", "doubt": "For this defect, or for many in silicon, our DFT code warned of the partition, or left some electrons in basins without a nucleus. So all these charges may be far off.", "by_the_cell's_charge": {"+1": {"guest": 1.59, "atom_that_it_replaces": 0.0, "nearest_neighbours": [{"element": "Si", "count": 8, "mean_charge": -0.27, "in_the_perfect_crystal": 0.0}]}, "0": {"guest": 1.62, "atom_that_it_replaces": 0.0, "nearest_neighbours": [{"element": "Si", "count": 6, "mean_charge": -0.25, "in_the_perfect_crystal": 0.0}]}, "−1": {"guest": 1.64, "atom_that_it_replaces": 0.0, "nearest_neighbours": [{"element": "Si", "count": 6, "mean_charge": -0.22, "in_the_perfect_crystal": 0.0}]}}}, "second_code": {"method": "Our DFT code repeated the stable states in r²SCAN as single points on VASP's structures and spins, with its own PAW files and its own energies of the elements. It then searched each for a lower electronic state, with the spin free and the atoms held. The structures, the band edges, any change in a larger supercell and any hydrogen-like estimate are taken from the first calculation, so those aren't checked.", "levels_above_valence_band": {"(+1/0)": {"VASP_eV": 0.45, "dft_eV": 0.45, "difference_as_percent_of_the_gap": -0.3}, "(0/−1)": {"VASP_eV": 0.66, "dft_eV": 0.66, "difference_as_percent_of_the_gap": -0.5}}, "formation_energy_from_the_elements_in_mid_gap": {"VASP_eV": 2.43, "dft_eV": 2.4, "difference_as_percent": -1.1}, "search_by_charge": {"+1": "It found no state more than 0.05 eV lower.", "0": "It found no state more than 0.05 eV lower.", "−1": "It found no state more than 0.05 eV lower."}}, "g0w0": {"method": "Our DFT code ran G₀W₀ from r²SCAN, without spin–orbit coupling, on the host's own cell, with a k-mesh of 5×5×5, and on the defect's closed shells, with the supercell's 54 sites and one k-point. A closed shell's quasiparticle gives the level with the atoms held, and our own code corrects that for the cell's size, taking its charge as a point. VASP's energy of the relaxation that follows is added where an electron leaves, and subtracted where one arrives. A level that takes several electrons at once is the mean of its steps. These levels weren't converged in the cell's size or checked against measurements, and a d or f level can depend strongly on the functional from which G₀W₀ starts.", "host's_gap_eV": 1.29, "levels": {"(+1/0)": {"r²SCAN's_level_as_percent_of_HSE06's_gap": 39, "G₀W₀'s_level_above_its_valence_band_eV": 0.52, "as_percent_of_its_gap": 40, "steps": [{"from_charge": 1, "to_charge": 0, "G₀W₀'s_level_with_the_atoms_held_eV": 1.01, "r²SCAN's_relaxation_energy_eV": 0.19, "change_in_a_larger_supercell_eV": -0.29}]}, "(0/−1)": {"r²SCAN's_level_as_percent_of_HSE06's_gap": 58, "G₀W₀'s_level_above_its_valence_band_eV": 0.7, "as_percent_of_its_gap": 55, "steps": [{"from_charge": -1, "to_charge": 0, "G₀W₀'s_level_with_the_atoms_held_eV": 0.7, "r²SCAN's_relaxation_energy_eV": 0.23, "change_in_a_larger_supercell_eV": -0.21}]}}}}, "HSE06": {"method": {"name": "HSE06 supercell at one k-point, with the atoms relaxed from where r²SCAN left them after a search in PBEsol, and corrected for its size, with r²SCAN's changes of energy in a larger supercell of 128 atoms at four k-points", "program": "Our DFT code, after the semilocal runs in VASP 6.6.1, with our own scripts for the search, the relaxations and the size correction", "known_error": "As it's run here, 22 levels of single acceptors were 0.12 eV from measured ones on average, or 29% of their mean depth. It gave no value for 2 more, which may be the harder ones. The tests of the method as it's run here weren't blind: the calculation, and our rules for which values count, were refined after results on those cases had been seen, though nothing was fitted to them."}, "values": {"host_band_gap_eV": 1.14, "stable_charges": [1, 0, -1], "transition_levels": [{"charges": "+1/0", "above_valence_band_eV": 0.37, "below_conduction_band_eV": 0.77}, {"charges": "0/-1", "above_valence_band_eV": 0.55, "below_conduction_band_eV": 0.59}], "capture_of_a_carrier": {"check_of_the_relaxation_energy": {"method": "r²SCAN in VASP, on its own structures, corrected for each cell's size", "in_the_first_supercell_at_one_k_point_eV": 0.19, "in_128_atoms_with_four_k_points_eV": 0.18}, "charge_before": 0, "captures": "electron", "zero_phonon_line_eV": 0.59, "relaxation_energy_eV": 0.25, "mean_phonon_energy_meV": 25, "huang_rhys_factor": 10.0, "classical_barrier_to_nonradiative_capture_eV": 0.12, "emission_peak_if_radiative_eV": 0.35, "emission_width_at_300_K_eV": 0.28}}}, "DD-RSH-CAM": {"method": {"name": "DD-RSH-CAM supercell at one k-point, with the atoms relaxed from where r²SCAN left them after a search in PBEsol, and corrected for its size, with r²SCAN's changes of energy in a larger supercell of 128 atoms at four k-points", "program": "Our DFT code, after the semilocal runs in VASP 6.6.1, with our own scripts for the search, the relaxations and the size correction", "known_error": "As it's run here, 20 levels of single acceptors were 0.53 eV from measured ones on average, or 122% of their mean depth, and mostly too deep. We count that as a miss. It gave no value for 4 more, which may be the harder ones. The tests of the method as it's run here weren't blind: the calculation, and our rules for which values count, were refined after results on those cases had been seen, though nothing was fitted to them."}, "values": {"host_band_gap_eV": 1.09, "stable_charges": [1, 0, -1], "transition_levels": [{"charges": "+1/0", "above_valence_band_eV": 0.36, "below_conduction_band_eV": 0.73}, {"charges": "0/-1", "above_valence_band_eV": 0.52, "below_conduction_band_eV": 0.56}], "capture_of_a_carrier": {"check_of_the_relaxation_energy": {"method": "r²SCAN in VASP, on its own structures, corrected for each cell's size", "in_the_first_supercell_at_one_k_point_eV": 0.19, "in_128_atoms_with_four_k_points_eV": 0.18}, "charge_before": 0, "captures": "electron", "zero_phonon_line_eV": 0.56, "relaxation_energy_eV": 0.24, "mean_phonon_energy_meV": 24, "huang_rhys_factor": 10.0, "classical_barrier_to_nonradiative_capture_eV": 0.11, "emission_peak_if_radiative_eV": 0.32, "emission_width_at_300_K_eV": 0.27}}}}, "formation_energy_from_the_elements_in_mid_gap": {"about": "The guest comes from its element at 0 K, and any atom that it replaces returns to its own, so no compound limits their chemical potentials. The Fermi level is in the middle of HSE06's gap, and each method has its own lowest charge there. The elements have r²SCAN's structures and magnetic orders in each method, but for weak moments and moves worth under 0.05 eV, and any change that r²SCAN found in a larger supercell is added in each. Unless it's noted otherwise, the r²SCAN and rev-vdW-DF2 values are VASP's, shifted by our DFT code's difference from it on single points in r²SCAN. The HSE06 value comes from the same code and supercells as its levels, with no dispersion forces. The rev-vdW-DF2 value comes from single points in VASP on r²SCAN's structures and spins, at each charge within 0.5 eV of the lowest in r²SCAN. HSE06's and rev-vdW-DF2's formation energies haven't been checked against measurements. The charge in mid-gap is 0 in r²SCAN, −1 in HSE06, −1 in rev-vdW-DF2. HSE06's value rests on elemental Y, and a hybrid is poorly suited to a metal with partly filled d bands.", "r²SCAN": {"program": "VASP, shifted towards our DFT code", "charge": 0, "energy_eV": 2.4}, "HSE06": {"program": "our DFT code", "charge": -1, "energy_eV": 2.5, "by_charge_with_fermi_level_at_valence_band_top_eV": {"+1": 2.15, "0": 2.52, "−1": 3.07}}, "rev-vdW-DF2": {"program": "VASP, shifted towards our DFT code", "charge": -1, "energy_eV": 2.22}, "agreement": {"on_the_sign": "they agree", "spread_eV": 0.28, "spread_as_percent_of_the_mean_size": 12}}, "explaining_quantities": {"about": "These are for the first supercell, and the charges that came out stable, except those whose energy is only an estimate. Each functional relaxes from the last one's structure, and stops once it's predicted to gain under 8 meV more (16 in r²SCAN, after its first step), so distances may be a few hundredths of an Å off its own minimum, or still the last one's. One k-point can split bonds that should be equal, by as much as 6% for a soft centre in a narrow gap, and so a splitting of that size doesn't show a real distortion. A guest's move off its site may be false too. Orbitals are Kohn–Sham ones at the supercell's one k-point, which misses the band edges, and count from that functional's own valence-band top with no correction for the cell's charge, so they aren't transition levels. The nearest atoms needn't all be bonded.", "host_band_edges_on_r²SCAN's_structure_with_the_mean_potentials_aligned": {"r²SCAN": {"valence_band_top_eV": 0.0, "conduction_band_bottom_eV": 0.79}, "HSE06": {"valence_band_top_eV": -0.26, "conduction_band_bottom_eV": 0.88}}, "host_static_permittivity_in_r²SCAN_principal_values": [11.7, 11.7, 11.7], "r²SCAN": {"moments_and_shares": "within VASP's atomic spheres", "nearest_atoms_of_the_replaced_atom_Å": {"Si": [2.35, 2.35, 2.36, 2.36]}, "by_charge": {"+1": {"nearest_atoms_Å": {"Si": [2.7, 2.7, 2.88, 2.88, 3.27, 3.28, 3.28, 3.28]}, "largest_move_of_a_host_atom_Å": 0.77, "the_cell's_moment_μB": 0, "highest_filled_orbital": {"eV": -0.23, "percent_on_the_guest": 30}, "lowest_empty_orbital": {"eV": 0.81, "percent_on_the_guest": 20}}, "0": {"nearest_atoms_Å": {"Si": [2.7, 2.78, 2.84, 2.85, 3.16, 3.17]}, "guest_off_its_site_Å": 1.02, "largest_move_of_a_host_atom_Å": 1.21, "the_cell's_moment_μB": 1, "moment_on_the_guest_μB": 0.08, "highest_filled_orbital": {"eV": 0.32, "percent_on_the_guest": 18}, "lowest_empty_orbital": {"eV": 0.72, "percent_on_the_guest": 19}}, "-1": {"nearest_atoms_Å": {"Si": [2.72, 2.83, 2.83, 2.86, 3.11, 3.11, 3.33]}, "largest_move_of_a_host_atom_Å": 1.45, "the_cell's_moment_μB": 0, "highest_filled_orbital": {"eV": 0.25, "percent_on_the_guest": 15}, "lowest_empty_orbital": {"eV": 1.2, "percent_on_the_guest": 16}}}}, "HSE06": {"moments_and_shares": "Hirshfeld's and Voronoi's, in our DFT code", "nearest_atoms_of_the_replaced_atom_Å": {"Si": [2.35, 2.35, 2.36, 2.36]}, "by_charge": {"+1": {"nearest_atoms_Å": {"Si": [2.7, 2.7, 2.85, 2.85, 3.28, 3.28, 3.28, 3.29]}, "largest_move_of_a_host_atom_Å": 0.76, "the_cell's_moment_μB": 0, "highest_filled_orbital": {"eV": -0.25, "percent_on_the_guest": 15}, "lowest_empty_orbital": {"eV": 1.16, "percent_on_the_guest": 6}}, "0": {"nearest_atoms_Å": {"Si": [2.7, 2.77, 2.85, 2.85, 3.16, 3.17]}, "guest_off_its_site_Å": 1.03, "largest_move_of_a_host_atom_Å": 1.21, "the_cell's_moment_μB": 1, "moment_on_the_guest_μB": 0.07, "highest_filled_orbital": {"eV": 0.37, "percent_on_the_guest": 6}, "lowest_empty_orbital": {"eV": 1.04, "percent_on_the_guest": 6}}, "-1": {"nearest_atoms_Å": {"Si": [2.72, 2.82, 2.83, 2.83, 3.1, 3.1, 3.31]}, "largest_move_of_a_host_atom_Å": 1.45, "the_cell's_moment_μB": 0, "highest_filled_orbital": {"eV": 0.28, "percent_on_the_guest": 5}, "lowest_empty_orbital": {"eV": 1.57, "percent_on_the_guest": 6}}}}, "DD-RSH-CAM": {"moments_and_shares": "Hirshfeld's and Voronoi's, in our DFT code", "nearest_atoms_of_the_replaced_atom_Å": {"Si": [2.35, 2.35, 2.36, 2.36]}, "by_charge": {"+1": {"nearest_atoms_Å": {"Si": [2.7, 2.7, 2.85, 2.85, 3.27, 3.27, 3.28, 3.28]}, "largest_move_of_a_host_atom_Å": 0.77, "the_cell's_moment_μB": 0, "highest_filled_orbital": {"eV": -0.26, "percent_on_the_guest": 14}, "lowest_empty_orbital": {"eV": 1.17, "percent_on_the_guest": 6}}, "0": {"nearest_atoms_Å": {"Si": [2.7, 2.77, 2.85, 2.85, 3.14, 3.15]}, "guest_off_its_site_Å": 1.05, "largest_move_of_a_host_atom_Å": 1.22, "the_cell's_moment_μB": 1, "moment_on_the_guest_μB": 0.07, "highest_filled_orbital": {"eV": 0.36, "percent_on_the_guest": 6}, "lowest_empty_orbital": {"eV": 1.03, "percent_on_the_guest": 6}}, "-1": {"nearest_atoms_Å": {"Si": [2.72, 2.83, 2.83, 2.83, 3.08, 3.09, 3.31]}, "largest_move_of_a_host_atom_Å": 1.45, "the_cell's_moment_μB": 0, "highest_filled_orbital": {"eV": 0.24, "percent_on_the_guest": 5}, "lowest_empty_orbital": {"eV": 1.51, "percent_on_the_guest": 5}}}}}, "structure": {"host": {"relaxed_in": "r²SCAN", "relaxed_by": "our DFT code", "origin_choice": 2, "cell": {"a": 5.444}, "sites": [["Si", "8a", 0.125, 0.125, 0.125]], "starting_structure": "a measured one from the Crystallography Open Database"}, "defect_in_r²SCAN": {"supercell_vectors_Å": [[8.167, -8.167, 0.0], [8.167, 0.0, 8.167], [0.0, -8.167, 8.167]], "the_16_nearest_atoms_from_the_guest_by_charge_Å": {"+1": [["Si", 1.87, -1.87, 0.56], ["Si", -1.87, 1.87, 0.56], ["Si", -1.23, -1.24, -2.29], ["Si", 1.23, 1.23, -2.29], ["Si", -0.02, 2.82, 1.67], ["Si", -2.82, 0.02, 1.67], ["Si", 0.02, -2.82, 1.67], ["Si", 2.83, -0.03, 1.66], ["Si", 1.32, 1.31, 2.92], ["Si", -1.32, -1.32, 2.93], ["Si", 2.69, 2.68, -1.12], ["Si", -2.69, -2.69, -1.12], ["Si", -2.81, 2.82, -1.25], ["Si", 2.83, -2.83, -1.25], ["Si", -4.09, -1.37, 0.24], ["Si", 1.37, 4.09, 0.24]], "0": [["Si", -1.88, 1.89, 0.45], ["Si", 1.84, -1.83, 1.02], ["Si", -1.49, -1.02, -2.2], ["Si", 1.01, 1.5, -2.2], ["Si", -0.28, -2.55, 1.85], ["Si", 2.55, 0.28, 1.85], ["Si", -3.02, 0.3, 1.76], ["Si", -0.3, 3.03, 1.76], ["Si", 2.42, -2.42, -1.14], ["Si", -1.61, -1.05, 3.1], ["Si", 1.05, 1.62, 3.1], ["Si", -2.95, -2.43, -0.99], ["Si", 2.43, 2.96, -0.99], ["Si", -1.63, -3.82, 0.39], ["Si", 3.82, 1.64, 0.39], ["Si", 2.41, 0.32, -3.66]], "-1": [["Si", -1.88, 1.89, 0.52], ["Si", -1.67, -0.88, -2.11], ["Si", 0.86, 1.68, -2.11], ["Si", 1.77, -1.77, 1.38], ["Si", 2.34, 0.47, 2.0], ["Si", -0.48, -2.34, 1.99], ["Si", 2.27, -2.28, -0.89], ["Si", -3.17, 0.48, 1.9], ["Si", -0.48, 3.18, 1.9], ["Si", -1.82, -0.88, 3.26], ["Si", 0.88, 1.82, 3.26], ["Si", 2.26, 3.12, -0.86], ["Si", -3.12, -2.27, -0.86], ["Si", 3.64, 1.8, 0.53], ["Si", -1.8, -3.65, 0.53], ["Si", 2.27, 0.47, -3.52]]}}}, "notes": {"on all the methods": ["Charges from +3 to −1 were calculated, in a supercell of 54 atoms whose images lie 11.5 Å apart. There, at one mean-value k-point, away from Γ, VASP relaxed 72 defect structures with PBEsol, and then, with r²SCAN, the best at each charge that the defect held. A relaxation stops, often at its first step in the second functional, once it is predicted to gain under 4 meV more in the first or 8 meV in the second (16 after its first step), and that gain is counted. One that runs out of steps may have up to 50 meV left. The size correction (after Kumagai and Oba) uses a static permittivity of 11.7. Of the structures in PBEsol, 48 began from random distortions, at charges of +2, +1, 0 and −1, and two of these came to no usable end. Where PBEsol left other forms near the best there, the lowest few were relaxed in r²SCAN too. Last, five in PBEsol began from the best structure of a nearby charge. That stage found no clearly lower state that is counted. Since the first supercell's size can decide between close structures, two more of them, at a charge of 0, were relaxed in r²SCAN in a larger one too. No clearly lower state came of that. Its best at +3 was so far from stable in PBEsol that it was taken no further.", "At a charge of +1 and 0 the larger supercell changed the energy by far more than is usual, so the two cells may have relaxed to different structures, and the energies and levels there are less sure.", "Only the nearest neighbours are listed, so longer bonds may be left out.", "Every value leaves out spin–orbit coupling, which in r²SCAN narrows the host's gap by 0.02 eV (2%).", "The host was relaxed with its symmetry kept. On a coarser k-mesh that both codes took, VASP's gap with the supercell's PAW files differs from our DFT code's in HSE06 by +0.010 eV (+0.9%), and in DD-RSH-CAM by +0.034 eV (+3.1%).", "DD-RSH-CAM's share of exact exchange comes from the electronic permittivity in r²SCAN, and wasn't made self-consistent. Fitted to the screening in the random-phase approximation on r²SCAN's bands, its inverse range is 1.23 Å⁻¹.", "The search can still miss a lower structure. In 91 settled defects of a random sample, twelve further random starting structures at each charge that they held lowered the least energy at some Fermi level by over 0.1 eV in 11, in r²SCAN's first supercell. The median of those falls was 0.4 eV (17% of the gap), and the largest 1.9 eV. Counting unstable charges too, 27 of 424 states fell by over 0.1 eV. This record's values include no such further random structures.", "To scale any error here, 0.1 eV is 8.8% of this crystal's gap in HSE06. The tests and other runs of ours that the methods' notes cite mostly used earlier builds of the programs."], "on r²SCAN": ["Aligned by the mean electrostatic potential, HSE06's valence-band top lies 0.26 eV below r²SCAN's, and its conduction-band bottom 0.09 eV above r²SCAN's, whose gap is 0.79 eV with the supercell's settings. Unless it is said below, a deep level stays put while those edges move, so its depth changes by that edge's shift.", "With r²SCAN, VASP also relaxed the states that are stable or nearly so in a larger supercell, of 128 atoms whose images lie 15.4 Å apart, and corrected them likewise. That changed their energies by +0.91 eV at +1, +0.62 eV at 0 and +0.40 eV at −1. In that cell they and the perfect crystal were last relaxed with four k-points in place of one, which by itself changed their energies by up to 0.40 eV. The results include those changes, while the structures and the relaxation that follows a capture are the first cell's. Any other charge takes the change of the nearest one that was repeated. Counting from the valence-band top, the first cell alone gave (+1/0) at 0.74 eV; (0/−1) at 0.88 eV. A still larger cell might move (+1/0), (0/−1) and the formation energy by up to as much again, either way.", "At a charge of −1, it has 6 Si at 2.72 to 3.11 Å, where Si had 4 Si at 2.36 Å, and lies 1.0 Å off the site, and one Si atom has moved 1.4 Å away from the defect's site. At a charge of 0, with one unpaired electron and 50% of the atoms' spin on two Si and one Y, it has 6 Si at 2.70 to 3.17 Å, where Si had 4 Si at 2.36 Å, and lies 1.0 Å off the site, and one Si atom has moved 1.2 Å away from the defect's site. At a charge of +1, it has 8 Si at 2.70 to 3.28 Å, where Si had 4 Si at 2.36 Å, and lies 1.1 Å off the site, and 2 Si atoms have moved 0.8 Å away from the defect's site.", "At a charge of −1 the defect can capture a hole from the valence-band top, which frees 0.66 eV. The atoms then move, by 3.4 amu^½ Å in mass-weighted distance, and give 0.22 eV to phonons. By the forces that set off that motion, the phonons' mean energy is 25 meV. Any error in HSE06's gap passes into these energies. In our tests of an earlier version of this method in GaN, emission peaks were 0.15 to 0.9 eV too low, or 4 to 26% of its gap. In r²SCAN a larger supercell with four k-points makes the relaxation energy 41% lower. If the defect's level is nearly degenerate, those four can hide a real Jahn–Teller distortion, and that cell's value may itself be too low. Neither cell's value is known to be right. This capture's own is the first cell's, so it and the distance, Huang–Rhys factor, barrier and emission that go with it can't be trusted. The zero-phonon line doesn't depend on it.", "The supercell's shape and volume were held, and the strain around this Y reaches its images, so the formation energies may be too high or too low.", "The charge 0 is stable by only 0.11 eV, which is within this method's error, so it may not be stable at all. Where Y has a partly filled d shell, its levels are less sure, since r²SCAN misplaces such a shell.", "The chemical potentials rest on energies at 0 K in r²SCAN, by our DFT code, of the elements, the host and any competing phases, each relaxed within its symmetry and searched for lower magnetic states in small cells. Those phases were picked from lists of known and predicted crystals by earlier calculations and learned potentials' estimates, so one may have been missed. Unmeasured cells that seem to be only the host with a little of the guest weren't counted.", "The potentials depend on a compound of which our lists have no measured structure. If it isn't really so stable, the defect would usually cost less."], "on HSE06": ["Our DFT code then relaxed the perfect cell and four of the defect's structures in HSE06, on the same lattice. The perfect cell's atoms hardly moved. The valence-band top is the perfect cell's highest level, moved by HSE06's step from its k-point to the true top, and the gap of 1.1 eV is HSE06's by our DFT code.", "At each structure's end our DFT code searched for a lower electronic state, with the net spin free. The atoms were held in that search, so it can miss a state that is lower only once they have moved. For the states that count it found none more than 0.03 eV lower.", "With r²SCAN, VASP also relaxed the states that are stable or nearly so in a larger supercell, of 128 atoms whose images lie 15.4 Å apart, and corrected them likewise. That changed their energies by +0.91 eV at +1, +0.62 eV at 0 and +0.40 eV at −1. In that cell they and the perfect crystal were last relaxed with four k-points in place of one, which by itself changed their energies by up to 0.40 eV. HSE06 wasn't run in that cell, and its energies at those charges are given the same changes. A still larger cell might move a level by up to as much again, either way. Any other charge takes the change of the nearest one that was repeated.", "As the Fermi level rises through the gap, the defect's charge goes from +1 to 0, then −1. (+1/0) lies 0.37 eV above the valence-band top and 0.77 eV below the conduction-band bottom. (0/−1) lies 0.55 eV above the valence-band top and 0.59 eV below the conduction-band bottom.", "Counting from the valence-band top, the study from r²SCAN's energies, in the same gap, has (+1/0) at 0.45 eV; (0/−1) at 0.66 eV.", "At a charge of −1, it has 7 Si at 2.72 to 3.31 Å, where Si had 4 Si at 2.36 Å, and lies 1.0 Å off the site, and one Si atom has moved 1.4 Å away from the defect's site. At a charge of 0, with one unpaired electron, it has 6 Si at 2.70 to 3.17 Å, where Si had 4 Si at 2.36 Å, and lies 1.0 Å off the site, and one Si atom has moved 1.2 Å away from the defect's site. At a charge of +1, it has 8 Si at 2.70 to 3.29 Å, where Si had 4 Si at 2.36 Å, and lies 1.0 Å off the site, and 2 Si atoms have moved 0.8 Å away from the defect's site.", "The defect's own relaxation in HSE06 gained 0.01 eV at +2, 0.01 eV at +1, 0.01 eV at 0 and 0.01 eV at −1.", "At a charge of 0 the defect can capture an electron from the conduction-band bottom, which frees 0.59 eV. The atoms then move, by 3.6 amu^½ Å in mass-weighted distance, and give 0.25 eV to phonons, so the emission peaks at 0.35 eV. By the forces that set off that motion, the phonons' mean energy is 25 meV, and so the Huang–Rhys factor is 10. That makes the band 0.18 eV wide at half its height in the cold, and 0.28 eV at 300 K. The two states' parabolas cross 0.12 eV up, which is the classical barrier to capture without light. Any error in HSE06's gap passes into these energies. Stiff modes rule the phonons' mean energy, so the Huang–Rhys factor is a lower bound. This hybrid's light, as it's calculated here, wasn't checked against measurement.", "The charge 0 is stable by only 0.09 eV, which is within this method's error, so it may not be stable at all."], "on DD-RSH-CAM": ["Our DFT code then relaxed the perfect cell and four of the defect's structures in DD-RSH-CAM, on the same lattice. The perfect cell's atoms hardly moved. The valence-band top is the perfect cell's highest level, moved by DD-RSH-CAM's step from its k-point to the true top, and the gap of 1.1 eV is DD-RSH-CAM's by our DFT code. DD-RSH-CAM's share of exact exchange falls from 100% at short range to 8% at long range, which is the inverse of the crystal's electronic permittivity, and is half way between at 0.4 Å.", "At each structure's end our DFT code searched for a lower electronic state, with the net spin free. The atoms were held in that search, so it can miss a state that is lower only once they have moved. For the states that count it found none more than 0.03 eV lower.", "With r²SCAN, VASP also relaxed the states that are stable or nearly so in a larger supercell, of 128 atoms whose images lie 15.4 Å apart, and corrected them likewise. That changed their energies by +0.91 eV at +1, +0.62 eV at 0 and +0.40 eV at −1. In that cell they and the perfect crystal were last relaxed with four k-points in place of one, which by itself changed their energies by up to 0.40 eV. DD-RSH-CAM wasn't run in that cell, and its energies at those charges are given the same changes. A still larger cell might move a level by up to as much again, either way. Any other charge takes the change of the nearest one that was repeated.", "As the Fermi level rises through the gap, the defect's charge goes from +1 to 0, then −1. (+1/0) lies 0.36 eV above the valence-band top and 0.73 eV below the conduction-band bottom. (0/−1) lies 0.52 eV above the valence-band top and 0.56 eV below the conduction-band bottom.", "Counting from the valence-band top, the study from r²SCAN's energies, in HSE06's gap of 1.1 eV, has (+1/0) at 0.45 eV; (0/−1) at 0.66 eV. That puts (+1/0) 0.69 eV and (0/−1) 0.48 eV below HSE06's conduction-band bottom.", "At a charge of −1, it has 7 Si at 2.72 to 3.31 Å, where Si had 4 Si at 2.36 Å, and lies 1.0 Å off the site, and one Si atom has moved 1.5 Å away from the defect's site. At a charge of 0, with one unpaired electron and 36% of the atoms' spin on two Si and one Y, it has 6 Si at 2.70 to 3.15 Å, where Si had 4 Si at 2.36 Å, and lies 1.0 Å off the site, and one Si atom has moved 1.2 Å away from the defect's site. At a charge of +1, it has 8 Si at 2.70 to 3.28 Å, where Si had 4 Si at 2.36 Å, and lies 1.1 Å off the site, and 2 Si atoms have moved 0.8 Å away from the defect's site.", "The defect's own relaxation in DD-RSH-CAM gained 0.01 eV at +2, 0.01 eV at +1, 0.01 eV at 0 and 0.01 eV at −1.", "At a charge of 0 the defect can capture an electron from the conduction-band bottom, which frees 0.56 eV. The atoms then move, by 3.6 amu^½ Å in mass-weighted distance, and give 0.24 eV to phonons, so the emission peaks at 0.32 eV. By the forces that set off that motion, the phonons' mean energy is 24 meV, and so the Huang–Rhys factor is 10. That makes the band 0.18 eV wide at half its height in the cold, and 0.27 eV at 300 K. The two states' parabolas cross 0.11 eV up, which is the classical barrier to capture without light. Any error in DD-RSH-CAM's gap passes into these energies. Stiff modes rule the phonons' mean energy, so the Huang–Rhys factor is a lower bound. This hybrid's light, as it's calculated here, wasn't checked against measurement.", "The charge 0 is stable by only 0.08 eV, which is within this method's error, so it may not be stable at all."]}, "run_times": ["HSE06 single point, with a search for lower states, in our DFT code, 2 runs (54 atoms): 51 to 59 s each on 8 vCPUs (AMD EPYC).", "HSE06 relaxation, with a search for lower states, in our DFT code, 5 runs (54 atoms): 28 to 456 s each on 8 vCPUs (AMD EPYC, Intel Xeon).", "HSE06 band edges of the host in our DFT code (2 atoms): 4 s on 16 vCPUs (AMD EPYC).", "DD-RSH-CAM single point, with a search for lower states, in our DFT code, 2 runs (54 atoms): 65 to 73 s each on 8 vCPUs (AMD EPYC).", "DD-RSH-CAM relaxation, with a search for lower states, in our DFT code, 5 runs (54 atoms): 30 to 417 s each on 8 vCPUs (AMD EPYC, Intel Xeon).", "DD-RSH-CAM band edges of the host in our DFT code (2 atoms): 5 s on 16 vCPUs (AMD EPYC).", "HSE06 single point of a reference in our DFT code, 2 runs (2 atoms): 7 to 20 s each on 8 vCPUs (AMD EPYC).", "r²SCAN single point, with a search for lower states, in our DFT code, 4 runs (54 atoms): 20 to 46 s each on 8 vCPUs (AMD EPYC, Intel Xeon).", "r²SCAN single point of a reference in our DFT code, 2 runs (2 atoms): 3 to 11 s each on 8 vCPUs (AMD EPYC).", "G₀W₀ of the host in our DFT code (2 atoms): 4 s on 32 vCPUs (AMD EPYC).", "G₀W₀ of a doped supercell in our DFT code, 2 runs (54 atoms): 43 to 46 s each on 16 vCPUs (AMD EPYC)."]}